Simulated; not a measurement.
{"formula": "La5Sn2", "space_group": "C2/c", "property": "relaxed structure and formation energy", "method": {"name": "r²SCAN", "program": "dft", "known_error": "On alloys and other crystals with few anions or none in our tests, it missed measured formation enthalpies by 0.05 eV per atom and volumes by 1.5% on average. Its competing phases and elements may have used any of our builds. Put on one zero, their energies agreed within 0.13 meV per atom in nine of ten, but about one magnetic run in fifty ended in another state."}, "notes": ["The values with spin–orbit coupling rest on a further run, with no atom moved. All the others leave it out.", "The hull is built from a list of measured and predicted phases of these elements, in the same method. Most of those were relaxed by a learned potential and then loosely by DFT, which in a few left the potential's cell as it was.", "The states at the Fermi level are averaged over about 0.1 eV.", "A label such as La1 counts that element's sites, in the structure's order.", "The formation energy is relative to double hcp La and grey Sn.", "Our list of phases has no other structure of this formula, so none was compared.", "r²SCAN puts grey tin, the reference for Sn, about 0.1 eV per atom too far below white tin, the metal (against the real difference in Mehl et al., arXiv:2010.07168). So a metal's formation energy can be about 0.1 eV too high for each Sn atom, as our fit to measured intermetallics also finds, with a wide scatter. That changes its energy above the hull only where elemental Sn is a competing phase."], "structure": {"cell": {"a": 16.727, "b": 6.11, "c": 9.279, "beta": 95.59}, "sites": [["La", "4e", 0, 0.2327, 0.25], ["La", "8f", 0.1094, 0.3023, 0.9399], ["La", "8f", 0.2227, 0.0829, 0.3249], ["Sn", "8f", 0.0937, 0.2025, 0.5906]], "relaxed_in": "r²SCAN", "before_relaxation": {"source": "a calculated one from the Alexandria database", "space_group": "C2/c", "cell": {"a": 16.634, "b": 6.086, "c": 9.281, "beta": 95.79}, "sites": [["La", "4e", 0, 0.2376, 0.25], ["La", "8f", 0.1115, 0.3024, 0.9415], ["La", "8f", 0.2216, 0.0928, 0.3229], ["Sn", "8f", 0.0922, 0.2019, 0.5915]]}}, "values": {"formation_energy_eV_per_atom": -0.584, "energy_above_hull_meV_per_atom": 51, "cohesive_energy_eV_per_atom": 4.32, "band_gap_eV": 0.0, "states_at_fermi_level_per_eV_per_atom": 1.0, "unenhanced_sommerfeld_coefficient_mJ_per_K2_per_mol_of_atoms": 2.36, "density_g_per_cm3": 6.56, "volume_Å3_per_atom": 33.71, "magnetic_order": "none", "formation_energy_with_spin_orbit_eV_per_atom": -0.585, "band_gap_with_spin_orbit_eV": 0.0, "states_at_fermi_level_with_spin_orbit_per_eV_per_atom": 1.0, "dimensions_of_bonding": 3, "is_polar": false, "nearest_neighbours_Å": {"La–La": 3.27, "La–Sn": 3.28}, "neighbours": {"La1": "6 Sn (2 at 3.39, 2 at 3.49 and 2 at 4.12 Å) and 8 La at 3.58 to 4.06 Å", "La2": "7 La at 3.27 to 4.10 Å and 4 Sn at 3.28 to 3.43 Å", "La3": "8 La at 3.27 to 4.10 Å and 3 Sn (1 at 3.36, 1 at 3.39 and 1 at 3.51 Å)", "Sn": "10 La (9 at 3.28 to 3.51 and 1 at 4.12 Å)"}, "lowest_mixture_of_other_formulas": [{"formula": "La3Sn", "space_group": "Pm-3m", "share_of_atoms": 0.714, "formation_energy_eV_per_atom": -0.556, "structure_is_from": "the Materials Project"}, {"formula": "La5Sn3", "space_group": "P6_3/mcm", "share_of_atoms": 0.286, "formation_energy_eV_per_atom": -0.832, "structure_is_from": "the Materials Project"}], "energy_above_that_mixture_meV_per_atom": 51}, "notes_on_the_results": {"notes": ["DFT reaches this structure both by itself and after a learned potential has taken the relaxation's first steps. No distortion of lower symmetry was looked for, except any that an order of spins or orbitals brings, so the crystal may be unstable against one.", "No lower state came from starting with parallel or opposed spins."]}, "run_times": {"relaxation_and_ground_state": ["The learned potential PET-MAD, first guess at the structure, which DFT may not use (14 atoms): 10 s on 4 vCPUs (Intel Xeon).", "r²SCAN single point, 3 runs (14 atoms): from 34 s (80 k-points, light settings) to 1.8 min (24 k-points, spin-polarised) on 4 vCPUs (Intel Xeon), summing to 3.9 min.", "r²SCAN single point, 16 runs (14 atoms): from 19 s (225 k-points) to 73 s (80 k-points, spin-polarised, light settings) on 16 vCPUs, summing to 9.8 min.", "r²SCAN relaxation, 2 runs (14 atoms): 19 s (36 k-points, 4 steps) and 51 s (80 k-points, 8 steps) on 16 vCPUs (Intel Xeon).", "r²SCAN single point with band energies (14 atoms, 120 k-points, bands at 157 k-points): 89 s on 16 vCPUs (Intel Xeon).", "r²SCAN single point with density of states (14 atoms, 50 k-points, 400-point k-mesh for the density of states): 15 s on 16 vCPUs (AMD EPYC).", "r²SCAN+SOC single point with density of states (14 atoms, 50 k-points, 400-point k-mesh for the density of states): 97 s on 16 vCPUs (AMD EPYC).", "Together these used 4.1 vCPU-hours."]}}